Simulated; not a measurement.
{"title": "Selective deposition: the packing of a layer of toluidine [p-toluidine] on bare TiN(100)", "series": [{"series": "Selective deposition: a layer of toluidine [p-toluidine] on each surface", "what_changes": "the surface"}, {"series": "Selective deposition: a layer of each inhibitor on bare TiN(100)", "what_changes": "the inhibitor"}], "layer": "a layer of C₇H₈N from toluidine, held by N–Ti bonds", "equation": "toluidine → C₇H₈N* + ½ H₂", "notation": "A star marks what is bound to the surface.", "method": {"slab": "The slab was cut from the bulk crystal, with 4 atomic layers. The lowest 2 are held at the bulk's places. Its pattern was then repeated in a wider cell. For this record DFT relaxed all but the 80 held atoms of the slab's 160 (Ti₈₀N₈₀), in a periodic cell of 13.36 by 13.36 Å at 90° (1.78 nm²) that is 27.5 Å high.", "dft": "Plane-wave PAW DFT, with a cutoff of 510 eV (around which the plane waves fade out), a 2×2 mesh of k-points shifted from Γ by 0.5 and 0.5 of a step, Gaussian smearing of 0.2 eV and a dipole correction. Each gas is one molecule in a box, at the same cutoff. Structures were converged on r²SCAN+rVV10's own forces, nearly always to 0.04 eV/Å, and to 0.1 unless a doubt says otherwise, by our optimiser, in which a learned potential only chooses the next point. Each energy is then a single point with a search for lower electronic states, magnetic ones included. The values in optB88-vdW, rev-vdW-DF2 and RPBE are such single points on r²SCAN+rVV10's structures, and not those methods' own minima or saddles. RPBE has no dispersion term, so can put a state that dispersion binds, as it does a large adsorbed molecule, far too high.", "form": "Its form is the product of a first reaction on the clean face: scission of its N–H bond at the face's N. Our rule on r²SCAN+rVV10's rates picked it as the likeliest to last, of the forms that were calculated. The hydrogen that it leaves on the face is taken to go as H₂, with no barrier calculated. The fragment may well go on to lose more, which this layer leaves out.", "search": "Molecules were added one at a time, from 1077 starts in all, which the potential PET-MAD (PET-MAD-S 1.6, learned from r²SCAN without spin), with D3(BJ) added, relaxed and ranked. The molecules could change their sites, and evenly spaced starts were tried too. The best were also annealed from 450 K with a second learned potential. At each listed coverage DFT took a few steps from the best few of each search, and relaxed the lowest. A lower packing may exist."}, "known_errors": ["This method's transition states missed our check against measurements: r²SCAN+rVV10 put 18 of 19, mostly of small molecules on silicon and metals, lower against the gas than experiments do, and was off by 0.38 eV on average (76% of their mean size, or 3.7 decades in a rate at 250 °C), and rev-vdW-DF2 by 0.30 eV (59%). A second check judged r²SCAN+rVV10's mean errors by pass marks that we fixed beforehand. Its measurements are mostly of small molecules, and its desorptions mostly of weakly bound ones, near 200 K. The 55 free-energy barriers to desorption from metals were 22% off, mostly too high, which passes, but is no better than guessing one value for all (rev-vdW-DF2 was 30% off, mostly too low, and misses). Without Au and Ag r²SCAN+rVV10's error is 32%, which would miss. The 31 on bare oxides and graphite were 18% off, which passes (rev-vdW-DF2 was 29% off, and misses). The 20 prefactors of desorption were 1.5 decades off, mostly too high, which only just passes, but is no better than guessing one value for all. The 16 free-energy barriers to a first reaction on metals were 26% off, mostly too low, which misses (rev-vdW-DF2 was 26% off, mostly too low, and misses). The 14 free-energy barriers to a layer's decomposition on metals were 51% off, mostly too high, which misses, and is no better than guessing one value for all (rev-vdW-DF2 was 50% off, and misses). The worst was four times too high, in a perfect layer that left its fragments no free site, and 3 more layers gave no value. The 10 chances that a precursor reacts at a collision were 4.2 decades off, too high in 8, which misses, and is no better than guessing one value for all (rev-vdW-DF2 was 4.0 decades off, too high in 8, and misses). About half of those references are our estimates from the dose that saturates a face, whereas the calculation is for its best site. The 12 chances that H₂ or CH₄ reacts at a collision with a metal were 1.6 decades off, too high in 12, which passes (rev-vdW-DF2 was 1.0 decades off, too high in 10, and passes). The 43 full layers' densities were 27% off, which misses. On metals the outcome was right for 42 of 43 molecules that react on heating, and 18 of 27 that leave whole, which misses. Another 5 of its slowest cases hadn't ended. No rate was checked for a precursor of Mo, Ru or Hf, on a native oxide, or for any precursor on a layer.", "Of 30 random early layers that were searched again, twice as hard and from another seed, 28 (nine on conductors) were compared in r²SCAN+rVV10, as the other two had since been given another form. The full layer's count changed in 10 (36%), by one molecule in seven and by two in three, so its density is rough. At the same coverage the mean energy of adding moved by 0.05 eV on average (4% of its mean size), either way. The first molecule's moved by over 0.1 eV in five, and by 0.69 eV (32%) at most.", "Every molecule takes one form, that of the first on the clean face, and counts only if it lies about as close to the face as that. Later reactions, such as further bonds to the face or cross-links, are left out, as are the barriers to adding each molecule. The cell holds a whole number of molecules, so the density comes in steps of 0.56 per nm². A real layer has disorder and gaps that so small a cell can't show.", "Energies are electronic ones, extrapolated to no smearing, with no zero-point, thermal or entropy terms and no spin–orbit coupling. They hold for this slab and coverage, and the slab's size wasn't varied for this case.", "These are calculated steps on ideal slabs, and no forecast of whether or where a film grows, even where the methods agree. A rule that we built on such steps called 22 of 50 published cases of selective deposition rightly (44%), where always saying “no selectivity” gets 25."], "doubts": ["Some of these results are doubtful; see the notes after them."], "coverages": {"about": "An energy of adding is the equation's, for each molecule that was added since the row before, and is negative where that is favourable. Heights are those of each molecule's top atom above the clean face's four highest heavy atoms. The hidden share and the widest opening (a circle's diameter) are of the molecules' van der Waals spheres, seen from straight above. The spacing is the mean distance to the nearest molecule's foot. Charges are Bader's, for each molecule's largest fragment. All but the energies are r²SCAN+rVV10's.", "in_order": [{"molecules": 0, "per_nm2": 0.0, "dipole_e_Å": -0.25, "work_function_eV": 2.81}, {"molecules": 1, "per_nm2": 0.6, "energy_of_adding_eV": {"r²SCAN+rVV10": -1.39, "rev-vdW-DF2": -1.08, "optB88-vdW": -1.31, "RPBE": 0.38}, "bonds_to_the_face": {"N–Ti": {"for_each_molecule": 1.0, "mean_Å": 2.09}}, "heights_Å": [4.2], "spacing_Å": 13.4, "hidden_share": 0.25, "widest_opening_Å": 10.6, "charge_e": -0.69, "dipole_e_Å": -0.47, "work_function_eV": 3.02}, {"molecules": 2, "per_nm2": 1.1, "bonds_to_the_face": {"N–Ti": {"for_each_molecule": 1.0, "mean_Å": 2.09}, "C–Ti": {"for_each_molecule": 1.0, "mean_Å": 2.66}}, "heights_Å": [4.1, 4.3], "spacing_Å": 6.6, "hidden_share": 0.49, "widest_opening_Å": 6.2, "charge_e": -0.68, "dipole_e_Å": -0.63, "work_function_eV": 3.17}, {"molecules": 3, "per_nm2": 1.7, "bonds_to_the_face": {"N–Ti": {"for_each_molecule": 1.0, "mean_Å": 2.09}, "C–Ti": {"for_each_molecule": 1.0, "mean_Å": 2.64}}, "heights_Å": [4.0, 4.0, 4.5], "spacing_Å": 6.0, "hidden_share": 0.72, "widest_opening_Å": 4.0, "charge_e": -0.67, "dipole_e_Å": -0.76, "work_function_eV": 3.3}, {"molecules": 4, "per_nm2": 2.2, "bonds_to_the_face": {"N–Ti": {"for_each_molecule": 1.0, "mean_Å": 2.07}, "C–Ti": {"for_each_molecule": 0.8, "mean_Å": 2.63}}, "heights_Å": [4.0, 4.1, 4.4, 6.6], "spacing_Å": 4.1, "hidden_share": 0.86, "widest_opening_Å": 1.8, "charge_e": -0.64, "dipole_e_Å": -0.78, "work_function_eV": 3.3}, {"molecules": 6, "per_nm2": 3.4, "bonds_to_the_face": {"N–Ti": {"for_each_molecule": 1.0, "mean_Å": 2.01}, "C–Ti": {"for_each_molecule": 0.3, "mean_Å": 2.62}}, "heights_Å": [4.6, 4.6, 7.0, 7.0, 7.1, 7.1], "spacing_Å": 3.1, "hidden_share": 0.96, "widest_opening_Å": 1.0, "charge_e": -0.57, "dipole_e_Å": -0.85, "work_function_eV": 3.37}, {"molecules": 7, "per_nm2": 3.9, "bonds_to_the_face": {"N–Ti": {"for_each_molecule": 1.0, "mean_Å": 1.99}}, "heights_Å": [4.0, 6.8, 6.8, 7.2, 7.3, 7.4, 7.7], "spacing_Å": 3.2, "hidden_share": 0.99, "widest_opening_Å": 0.5, "charge_e": -0.56, "dipole_e_Å": -0.84, "work_function_eV": 3.35}, {"molecules": 8, "per_nm2": 4.5, "bonds_to_the_face": {"N–Ti": {"for_each_molecule": 1.0, "mean_Å": 1.97}}, "heights_Å": [7.4, 7.4, 7.5, 7.6, 7.7, 7.7, 7.7, 7.7], "spacing_Å": 3.2, "hidden_share": 0.97, "widest_opening_Å": 0.7, "charge_e": -0.52, "dipole_e_Å": -0.96, "work_function_eV": 3.48}, {"molecules": 9, "per_nm2": 5.0, "bonds_to_the_face": {"N–Ti": {"for_each_molecule": 1.0, "mean_Å": 1.97}}, "heights_Å": [7.4, 7.4, 7.4, 7.5, 7.5, 7.7, 7.7, 7.7, 7.8], "spacing_Å": 3.9, "hidden_share": 0.97, "widest_opening_Å": 1.4, "charge_e": -0.51, "dipole_e_Å": -0.99, "work_function_eV": 3.47}, {"molecules": 10, "per_nm2": 5.6, "is": "the full layer", "bonds_to_the_face": {"N–Ti": {"for_each_molecule": 1.0, "mean_Å": 1.96}}, "heights_Å": [7.7, 7.7, 7.7, 7.7, 7.7, 7.7, 7.7, 7.7, 7.7, 7.7], "spacing_Å": 3.9, "hidden_share": 1.0, "widest_opening_Å": 0.0, "charge_e": -0.5, "dipole_e_Å": -1.04, "work_function_eV": 3.51}, {"molecules": 11, "per_nm2": 6.2, "is": "one more than the full layer", "bonds_to_the_face": {"N–Ti": {"for_each_molecule": 1.0, "mean_Å": 1.96}}, "heights_Å": [7.6, 7.7, 7.7, 7.8, 7.9, 8.0, 8.1, 8.1, 8.3, 8.3, 8.4], "spacing_Å": 3.5, "hidden_share": 1.0, "widest_opening_Å": 0.1, "charge_e": -0.49, "dipole_e_Å": -1.0, "work_function_eV": 3.47}]}, "full_layer": {"criterion": "By our own criterion the layer is full once further molecules would each gain over 0.8 eV less than the first, on average. That is, roughly and within bounds of our own, how much more weakly a molecule could bind and still be taken up and stay at 200 °C.", "molecules": 10, "per_nm2": 5.6, "count_by_each_method_among_the_listed_coverages": {"r²SCAN+rVV10": 10, "rev-vdW-DF2": 8, "optB88-vdW": 10, "RPBE": 8}}, "values": [{"quantity": "the energy of adding the first molecule", "eV": {"r²SCAN+rVV10": -1.39, "rev-vdW-DF2": -1.08, "optB88-vdW": -1.31, "RPBE": 0.38}, "agreement": "The slab's 3 methods with dispersion agree on the sign, and span 0.31 eV, or 22% of r²SCAN+rVV10's value. RPBE, without dispersion, has the opposite sign to r²SCAN+rVV10."}, {"quantity": "the mean energy of adding a molecule, up to the full layer", "eV": {"r²SCAN+rVV10": -1.15, "rev-vdW-DF2": -0.9, "optB88-vdW": -1.2, "RPBE": 0.88}, "agreement": "The slab's 3 methods with dispersion agree on the sign, and span 0.30 eV, or 26% of r²SCAN+rVV10's value. RPBE, without dispersion, has the opposite sign to r²SCAN+rVV10."}], "notes": ["On a 3×3 mesh of k-points, r²SCAN+rVV10 moves the first molecule's energy by -0.05 eV (3%).", "On a 3×3 mesh of k-points, r²SCAN+rVV10 moves the full layer's mean energy by -0.02 eV (1%).", "optB88-vdW's values are less sure, since the program warned of the cell with 11 molecules (density in vacuum).", "rev-vdW-DF2's values are less sure, since the program warned of the cell with 11 molecules (density in vacuum).", "RPBE's values are less sure, since the program warned of the cell with 8 molecules and the cell with 11 molecules (density in vacuum)."], "structure": {"about": "The full layer as r²SCAN+rVV10 relaxed it, in Å, without the hydrogens on carbon. The vacuum lies along +z.", "cell_in_the_plane": [[13.36, 0.0], [0.0, 13.36]], "molecules": ["C 9.70 14.74 19.35; C 9.90 13.98 18.07; C 10.06 12.60 18.06; C 10.23 11.90 16.88; C 10.26 12.56 15.64; N 10.48 11.83 14.49; C 10.08 13.95 15.65; C 9.90 14.63 16.84; H 10.52 10.84 14.73", "C 10.44 5.09 19.35; C 10.93 4.48 18.07; C 11.94 3.52 18.06; C 12.39 2.97 16.89; C 11.85 3.34 15.64; N 12.30 2.72 14.49; C 10.84 4.31 15.65; C 10.40 4.87 16.84; H 13.07 2.10 14.73", "C 7.77 10.43 19.35; C 8.26 9.82 18.07; C 9.27 8.87 18.06; C 9.72 8.31 16.88; C 9.18 8.68 15.64; N 9.63 8.06 14.49; C 8.17 9.65 15.65; C 7.73 10.21 16.84; H 10.40 7.44 14.73", "C -0.25 13.10 19.35; C 0.24 12.49 18.07; C 1.25 11.54 18.06; C 1.70 10.98 16.88; C 1.17 11.35 15.64; N 1.61 10.74 14.49; C 0.16 12.33 15.65; C -0.28 12.88 16.84; H 2.39 10.11 14.73", "C 1.68 4.05 19.35; C 1.88 3.30 18.07; C 2.04 1.91 18.06; C 2.21 1.22 16.88; C 2.24 1.87 15.64; N 2.47 1.14 14.49; C 2.07 3.26 15.65; C 1.89 3.95 16.84; H 2.50 0.15 14.73", "C -0.99 9.40 19.35; C -0.79 8.64 18.07; C -0.63 7.26 18.06; C -0.46 6.56 16.88; C -0.43 7.21 15.64; N -0.21 6.49 14.49; C -0.61 8.60 15.65; C -0.78 9.29 16.84; H -0.17 5.49 14.73", "C 4.36 12.07 19.35; C 4.55 11.31 18.07; C 4.71 9.93 18.07; C 4.89 9.23 16.89; C 4.91 9.89 15.64; N 5.14 9.16 14.49; C 4.74 11.28 15.65; C 4.56 11.96 16.84; H 5.17 8.17 14.73", "C 5.10 2.42 19.35; C 5.58 1.81 18.07; C 6.59 0.85 18.06; C 7.05 0.29 16.88; C 6.51 0.66 15.64; N 6.96 0.05 14.49; C 5.50 1.64 15.65; C 5.06 2.19 16.84; H 7.73 -0.57 14.73", "C 7.03 6.72 19.35; C 7.22 5.97 18.07; C 7.38 4.59 18.07; C 7.56 3.89 16.89; C 7.59 4.54 15.64; N 7.81 3.81 14.49; C 7.41 5.93 15.65; C 7.23 6.62 16.84; H 7.84 2.82 14.73", "C 2.43 7.76 19.35; C 2.91 7.15 18.07; C 3.92 6.19 18.07; C 4.38 5.64 16.89; C 3.84 6.01 15.64; N 4.29 5.39 14.49; C 2.83 6.98 15.65; C 2.39 7.54 16.84; H 5.06 4.77 14.73"], "atoms_of_the_face_that_they_are_bonded_to": "Ti 2.65 1.34 12.55; Ti 1.35 10.71 12.55; Ti 6.69 0.02 12.55; Ti -0.02 6.68 12.55; Ti 5.32 9.35 12.55; Ti 10.66 12.02 12.55; Ti 12.04 2.69 12.55; Ti 4.02 5.36 12.55; Ti 9.36 8.04 12.55; Ti 7.99 4.01 12.55"}, "notes_on_the_results": {"doubts": ["The program warned of the cell with 11 molecules (density in vacuum)."]}, "run_times": ["search for a layer's packing with the learned potential PET-MAD and D3(BJ), 11 runs (176 to 336 atoms): 643 to 3,650 s each on 32 vCPUs (AMD EPYC).", "r²SCAN+rVV10 relaxation, with the learned potential PET-MAD choosing the steps, 2 runs (160 atoms): 149 to 398 s each on 16 vCPUs (AMD EPYC, Intel Xeon).", "r²SCAN+rVV10 single point, with a search for lower electronic states, 9 runs (160 to 288 atoms): 807 to 3,778 s each on 16 vCPUs (AMD EPYC, Intel Xeon).", "anneals by molecular dynamics, and relaxations with a learned potential, and not DFT, 10 runs (176 to 336 atoms): 152 to 271 s each on one shared H100.", "r²SCAN+rVV10 start of a relaxation, with the learned potential PET-MAD choosing the steps, 35 runs (176 to 288 atoms): 185 to 1,987 s each on 16 vCPUs (AMD EPYC, Intel Xeon).", "r²SCAN+rVV10 start of a relaxation, with the learned potential PET-MAD choosing the steps, 15 runs (304 to 336 atoms): 109 to 1,337 s each on 32 vCPUs (AMD EPYC, Intel Xeon).", "r²SCAN+rVV10 single point, with a search for lower electronic states, 7 runs (160 to 336 atoms): 692 to 2,196 s each on 32 vCPUs (AMD EPYC, Intel Xeon).", "r²SCAN+rVV10 relaxation of a molecule in the DFT code, with the learned potential PET-MAD choosing the steps, 2 runs (2 to 17 atoms): 13 to 72 s each on 8 vCPUs (AMD EPYC, Intel Xeon).", "r²SCAN+rVV10 single point of a molecule in the DFT code, with a search for lower electronic states, 2 runs (2 to 17 atoms): 14 to 167 s each on 8 vCPUs (AMD EPYC, Intel Xeon).", "search for a layer's weakest molecule with the learned potential PET-MAD and D3(BJ) (320 atoms): 473 s on 16 vCPUs (AMD EPYC).", "r²SCAN+rVV10 relaxation, with the learned potential PET-MAD choosing the steps (304 atoms): 366 s on 32 vCPUs (AMD EPYC).", "rev-vdW-DF2 single point, with a search for lower electronic states, 8 runs (160 to 288 atoms): 282 to 1,263 s each on 16 vCPUs (AMD EPYC, Intel Xeon).", "optB88-vdW single point, with a search for lower electronic states, 8 runs (160 to 288 atoms): 511 to 1,893 s each on 16 vCPUs (AMD EPYC, Intel Xeon).", "RPBE single point, with a search for lower electronic states, 8 runs (160 to 288 atoms): 470 to 1,781 s each on 16 vCPUs (AMD EPYC, Intel Xeon).", "rev-vdW-DF2 single point, with a search for lower electronic states, 4 runs (304 to 336 atoms): 184 to 469 s each on 32 vCPUs (AMD EPYC).", "optB88-vdW single point, with a search for lower electronic states, 4 runs (304 to 336 atoms): 228 to 662 s each on 32 vCPUs (AMD EPYC, Intel Xeon).", "RPBE single point, with a search for lower electronic states, 4 runs (304 to 336 atoms): 300 to 448 s each on 32 vCPUs (AMD EPYC, Intel Xeon).", "rev-vdW-DF2 single point of a molecule in the DFT code, with a search for lower electronic states, 2 runs (2 to 17 atoms): 14 to 49 s each on 8 vCPUs (AMD EPYC, Intel Xeon).", "optB88-vdW single point of a molecule in the DFT code, with a search for lower electronic states, 2 runs (2 to 17 atoms): 14 to 47 s each on 8 vCPUs (AMD EPYC, Intel Xeon).", "RPBE single point of a molecule in the DFT code, with a search for lower electronic states, 2 runs (2 to 17 atoms): 7 to 27 s each on 8 vCPUs (AMD EPYC, Intel Xeon)."]}